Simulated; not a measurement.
{"property": "capture of carriers at a defect's level", "host": "α-Al₂O₃", "formula": "Al2O3", "space_group": "R-3c", "defect": "an interstitial W", "symbol": "W_i", "level": "(+1/0)", "series": ["Capture at the levels of W_i in α-Al₂O₃", "Capture at the (+1/0) level of W_i in α-Al₂O₃, alone and with a neighbouring defect", "Capture at the (+1/0) level of interstitials in α-Al₂O₃", "Capture at the (+1/0) level of interstitial W, in several hosts"], "method": "Every value is calculated by DFT, and not measured, in our plane-wave PAW DFT code. Each is under its method's name: the screened hybrid HSE06; DD-r²SCAN, which is r²SCAN with a share of 1/ε∞ = 0.322 of unscreened exact exchange; the middle-range hybrid HISS; or plain r²SCAN, whose gap is too narrow. The cell has 190 sites, on r²SCAN's lattice, with one mean-value k-point and smooth cutoffs centred on 510 eV (HSE06 and HISS) and 540 eV (DD-r²SCAN and r²SCAN). Each charge's start came from a search of many sites, shapes and spins in r²SCAN and HSE06. HSE06 relaxed those starts. To find two states that a downhill path joins, one charge's structure is then given the other charge and relaxed. Each method relaxed both states at those spins, and followed each along the line through the minima, with closed shells kept unpolarised. Lower electronic states were searched for at both minima's structures, and not at the other points. The points take a looser SCF tolerance than the default, which moved a test's energy by under 0.2 meV. Where the carrier leaves its orbital on the defect, the difference of the two curves is extended as a straight line. Levels have Kumagai and Oba's correction (Phys. Rev. B 89, 195205), and count from that method's own band edges. The ions beyond the cell are added, as a second vibration that a point charge displaces, to the relaxation energies, Huang–Rhys factors, light, barriers and cross-sections. Cross-sections follow Alkauskas, Yan and Van de Walle (Phys. Rev. B 90, 075202), on each method's anharmonic curves. All take HSE06's electron–phonon coupling with the bands within 26 meV of the edge, uncorrected for the cell's charge, and a point charge's Sommerfeld factor at HSE06's harmonic mean mass. That analysis is by our own code. There is no spin–orbit coupling, dispersion term, vibrational entropy or narrowing of the gap by vibrations.", "lab_check": {"result": "This kind missed most of the marks that were set before it was compared with measurements. Only its levels passed. The figures are HSE06's, mostly for Si, Ge and GaN, and no gate oxide or silicon nitride was checked.", "levels": "Passed in HSE06 and DD-r²SCAN, and missed in the other two. 55 of 57 were found, and missed by 0.13 eV on average (10% of the gap), and by up to 0.67. DD-r²SCAN's missed by 0.13, HISS's by 0.18 and r²SCAN's by 0.28. Differences within a host missed by 0.14 eV, which is 90% of their mean size, though those over 0.2 eV had the right sign in 93% of pairs. The only three in oxides (Ga₂O₃ and ZnO) were all about 0.4 eV too shallow (34 to 71% of their depth). HSE06's gaps of GaN and AlN are 8% too narrow, and the other hybrids' 5 to 16% too wide. Oxides' gaps may be further off.", "relaxation_energies": "Missed. 20 were too large by 0.17 eV on average (53% of the measured mean), as an offset and not a factor, and the other hybrids' were larger still. In GaN about 0.07 eV of that comes from how the measured ones are defined. Changes within a host were good to 28%, and those over 0.1 eV had the right sign in 96% of pairs. Ten phonon energies were 37% too low, largely as they leave out the ions beyond the cell.", "light": "Missed. All 16 energies were too low, by 0.45 eV on average (17%; DD-r²SCAN's missed by 12% and HISS's by 11%) and by up to 1.3 in ZnO, though changes over 0.2 eV within a host all had the right sign. Ten widths in GaN were within 11% on average, but their order was unreliable.", "cross_sections": "Missed badly. 30 of 44 got a value. The 16 that release under three times their relaxation energy were off by a median factor of 10, and by up to 10⁵. The other 14 were off by a median factor of about 6,000, and by up to 10¹⁰ or more, nearly all too low, as were all 7 at attractive centres.", "barriers": "Missed. The cross-sections' own had a value for only 11, which missed by 0.02 eV on average, or as much as their size. Of the 16 classical barriers on the curves, 8 were under 0.1 eV, and the rest were 0.12 to 2.3 eV. So a high barrier or a small cross-section here doesn't show that the real capture is slow."}, "known_error": "A random sample, of 69 levels of 25 defects, was repeated in HSE06 in a cell about twice as large, at one k-point. In gaps over 2 eV the levels moved by 0.3% of the gap on average, the relaxation energies by 1.5% of their mean and the barriers by 5% of theirs. In narrower gaps those were 1.3%, 7% and 27%, the last mostly in a few cases. Cross-sections typically moved under twofold, but at worst by over 10⁵ (in Ge). By the later, fuller set of those repeats, about one in nine distances between the minima, and one in seven Huang–Rhys factors, moved by 10% or more. Searching 26 crossings in all coordinates changed their barriers by about 20% of their mean, and lowered 5 by over 0.1 eV. In a small cell, VASP's HSE06 repeated 172 sums of the two relaxation energies to 0.3% of their mean in the wider gaps, and to 0.5% in the narrower. In one more it ended in another electronic state, and was 55% higher. A barrier that rests on an extended curve is rough. Searching 47 defects again, with three times the random moves, found a state that was over 0.1 eV lower at 5 of their 154 stable charges (3%), all in oxides.", "definitions": "Q is the mass-weighted distance along the straight line from the higher charge's minimum (x = 0) to the lower's (x = 1). A charge's relaxation energy is its energy at the other's structure above its own minimum. Its phonon energy is from the cell's curvature along Q about that minimum, and its Huang–Rhys factor counts the phonons in its relaxation. A barrier on the curves is the least classical energy at which the two states meet, with the carrier at its band's edge. Tunnelling or a crossing off the line can make a real activation energy far lower, and a repulsive centre's field adds to it. Marcus's is (released − λ)²/4λ, for the mean relaxation energy λ, where the two are within twofold. A capture is inverted if it releases more than the final charge's relaxation energy. Light's energies are vertical ones, between the level and that band's edge. They're given where they lie in the gap and both charges keep the carrier on the defect, and don't show that it glows. A width is at half height, for a Gaussian. It takes one vibration along the line for all those in the cell, and so is narrower than they would give wherever soft and stiff ones both take part. A cross-section is for direct capture by many phonons alone, into one final structure, and is the coefficient over √(3kT/m), with the density-of-states mass. It leaves out capture through excited or hydrogen-like states, other vibrations, Auger capture and light, so a real one can be far larger. The carrier is taken to be in its band, though many oxides trap holes by themselves. A host's atom between the sites, with an empty site beside it, has sometimes just swung aside by about 1 Å, with its bonds whole. A small v is a vacancy.", "notes_with_values_in_HSE06_unless_they_name_another_method": ["Some of these results are doubtful; see the notes after them."], "band_gap_eV": {"HSE06": 8.11, "DD-r²SCAN": 10.15, "HISS": 9.45, "r²SCAN": 7.15}, "level_above_valence_band_eV": {"HSE06": 6.22, "DD-r²SCAN": 7.47, "HISS": 7.06, "r²SCAN": 5.45}, "distance_between_the_minima_u½Å": {"HSE06": 1.0, "DD-r²SCAN": 1.03, "HISS": 1.01, "r²SCAN": 1.01}, "longest_move_of_an_atom_Å": {"HSE06": 0.07, "DD-r²SCAN": 0.07, "HISS": 0.07, "r²SCAN": 0.06}, "part_of_each_relaxation_energy_from_ions_beyond_the_cell_eV": 0.39, "states": [{"charge": 1, "net_spin_μB": 1, "structure_in_HSE06": "One W lies between the sites, with 6 O at 2.13 to 2.15 Å and 2 Al at 2.28 Å.", "relaxation_energy_eV": {"HSE06": 1.1, "DD-r²SCAN": 1.15, "HISS": 1.15, "r²SCAN": 1.09}, "phonon_energy_meV": {"HSE06": 77, "DD-r²SCAN": 77, "HISS": 79, "r²SCAN": 76}, "Huang_Rhys_factor": {"HSE06": 13.0, "DD-r²SCAN": 13.0, "HISS": 13.0, "r²SCAN": 13.0}}, {"charge": 0, "net_spin_μB": 0, "structure_in_HSE06": "One W lies between the sites, with 6 O at 2.19 Å and 6 Al at 2.24 to 2.82 Å. Only an atom's twelve nearest neighbours are counted, and others may be as near as the last.", "relaxation_energy_eV": {"HSE06": 1.08, "DD-r²SCAN": 1.13, "HISS": 1.13, "r²SCAN": 1.07}, "phonon_energy_meV": {"HSE06": 76, "DD-r²SCAN": 76, "HISS": 78, "r²SCAN": 74}, "Huang_Rhys_factor": {"HSE06": 13.0, "DD-r²SCAN": 13.0, "HISS": 13.0, "r²SCAN": 13.0}}], "electron_capture": {"reaction": "W_i(+1) + e⁻ → W_i(0)", "centre": "attractive", "energy_released_eV": {"HSE06": 1.9, "DD-r²SCAN": 2.68, "HISS": 2.38, "r²SCAN": 1.7}, "Marcus's_barrier_eV": {"HSE06": 0.15, "DD-r²SCAN": 0.52, "HISS": 0.34, "r²SCAN": 0.09}, "emitted_light_eV": {"HSE06": 0.81, "DD-r²SCAN": 1.55, "HISS": 1.25, "r²SCAN": 0.63}, "its_width_at_0_K_eV": {"DD-r²SCAN": 0.74, "HISS": 0.74}, "absorbed_light_that_frees_the_carrier_eV": {"HSE06": 3.0, "DD-r²SCAN": 3.83, "HISS": 3.53, "r²SCAN": 2.8}, "doubts_on_the_cross_section": "The coupling is that of one of several orbitals of nearly the same energy, so the carrier's own may differ. With the coupling at W_i(+1) instead, HSE06 gives 2.1e-18 cm². An attractive centre often captures much faster through its hydrogen-like states.", "direct_multiphonon_cross_section_at_300_K_cm²": {"HSE06": 8.7e-17, "DD-r²SCAN": 4e-19, "HISS": 5.1e-18, "r²SCAN": 2.3e-16}, "its_range_among_the_hybrids_in_decades": 2.3, "in_HSE06": {"coupling_eV_per_u½Å": 0.0097, "coupling_taken_at": "W_i(0)", "Sommerfeld_factor_at_300_K": 10.0, "coefficient_at_300_K_cm³_per_s": 1.6e-09, "cross_section_cm²": {"150 K": 1.5e-16, "450 K": 7.5e-17}, "its_activation_energy_near_300_K_eV": -0.01}}, "hole_capture": {"reaction": "W_i(0) + h⁺ → W_i(+1)", "centre": "neutral", "energy_released_eV": {"HSE06": 6.22, "DD-r²SCAN": 7.47, "HISS": 7.06, "r²SCAN": 5.45}, "barrier_rests_on_an_extended_curve_in": "HSE06, DD-r²SCAN, HISS and r²SCAN", "barrier_on_the_curves_eV": {"HSE06": "over 2.5", "DD-r²SCAN": "over 2.5", "HISS": "over 2.5", "r²SCAN": "over 2.5"}, "Marcus's_barrier_eV": {"HSE06": "over 2.5", "DD-r²SCAN": "over 2.5", "HISS": "over 2.5", "r²SCAN": "over 2.5"}, "emitted_light_eV": {"HSE06": 5.12, "DD-r²SCAN": 6.32, "HISS": 5.92, "r²SCAN": 4.36}, "its_width_at_0_K_eV": {"HSE06": 0.73, "DD-r²SCAN": 0.75, "HISS": 0.75}, "absorbed_light_that_frees_the_carrier_eV": {"HSE06": 7.3, "DD-r²SCAN": 8.6, "HISS": 8.19, "r²SCAN": 6.52}, "doubts_on_the_cross_section": "In HSE06 the capture releases over three times its relaxation energy, where one vibration gives far too little, and other routes usually take over. The coupling along the line is very weak, as it is where symmetry forbids it, so other vibrations, or a band just past the edge, may carry the capture.", "direct_multiphonon_cross_section_at_300_K_cm²": {"HSE06": "under 1e-24", "DD-r²SCAN": "under 1e-24", "HISS": "under 1e-24", "r²SCAN": "under 1e-24"}, "in_HSE06": {"coupling_eV_per_u½Å": 0.0001, "coupling_taken_at": "W_i(+1)", "Sommerfeld_factor_at_300_K": 1.0}}, "agreement_between_methods": {"the_level_lies": {"in the gap's upper half": "HSE06, DD-r²SCAN, HISS and r²SCAN"}, "the_lower_barrier_on_the_curves_is": {"the electron's": "HSE06, DD-r²SCAN, HISS and r²SCAN"}, "the_electron's_capture_is": {"inverted": "HSE06, DD-r²SCAN, HISS and r²SCAN"}, "the_hole's_capture_is": {"inverted": "HSE06, DD-r²SCAN, HISS and r²SCAN"}, "range_of_λ_among_the_hybrids_as_percent_of_its_mean": 4}, "atoms_in_HSE06": {"orbital_that_takes_the_carrier": "By Löwdin's projections at x = 0.5 and one k-point, which can make like atoms differ, it has 84% on W1 (mostly d), and 0% on the half of the atoms that is furthest from the defect.", "bonds_and_near_distances_that_change_most_Å_from_+1_to_0": ["O1–W1 2.129 → 2.192", "O2–W1 2.129 → 2.192", "Al2–O6 2.141 → 2.202", "O5–Al1 2.142 → 2.202", "O4–W1 2.132 → 2.192", "O3–W1 2.132 → 2.191"], "columns": "atom | place at x = 0, in Å from the defect's middle | move to x = 1, in Å | moments at x = 0 and 1, in μB | Bader charges likewise", "nearest_atoms": ["W1 | 0.00 0.00 0.00 | 0.00 0.00 0.00 | 0.70 0.00 | 0.57 -0.03", "O1 | 1.83 -0.09 -1.08 | 0.05 -0.02 -0.03 | 0.04 0.00 | -1.66 -1.69", "O2 | -1.83 0.09 1.08 | -0.05 0.02 0.03 | 0.04 0.00 | -1.66 -1.69", "O3 | 0.83 -1.64 1.08 | 0.02 -0.05 0.03 | 0.03 0.00 | -1.66 -1.69", "O4 | -0.83 1.64 -1.09 | -0.02 0.05 -0.03 | 0.03 0.00 | -1.66 -1.69", "O5 | 1.01 1.54 1.11 | 0.03 0.04 0.00 | 0.02 0.00 | -1.67 -1.69", "O6 | -1.01 -1.54 -1.11 | -0.03 -0.04 0.00 | 0.02 0.00 | -1.67 -1.69", "Al1 | 0.03 0.04 2.28 | -0.03 -0.04 -0.03 | 0.02 0.00 | 2.52 2.50", "Al2 | -0.03 -0.04 -2.28 | 0.03 0.04 0.03 | 0.02 0.00 | 2.52 2.50"]}, "curves_in_HSE06": {"columns": "x | Q in u½Å | the cell's energy in eV above its own minimum, of W_i(+1) | of W_i(0). Brackets mark a point that the curve leaves out, as one charge's electrons are changing their state there or before it, and a dash one that wasn't obtained.", "points": ["-1.90 | -1.91 | 2.599 | (5.202)", "-1.40 | -1.40 | 1.400 | (3.797)", "-0.92 | -0.92 | 0.601 | 2.512", "-0.44 | -0.44 | 0.141 | 1.435", "0.00 | 0.00 | 0.000 | 0.690", "0.25 | 0.25 | 0.044 | 0.388", "0.50 | 0.50 | 0.177 | 0.173", "0.75 | 0.75 | 0.398 | 0.043", "1.00 | 1.00 | 0.706 | 0.000", "1.45 | 1.45 | (1.438) | 0.140", "1.93 | 1.93 | – | 0.601", "2.42 | 2.43 | – | 1.400", "2.94 | 2.95 | – | 2.599"]}, "host_crystal": {"primitive_cell_Å": ["-4.7596 0.0000 0.0000", "2.3798 -4.1219 0.0000", "-2.3798 1.3740 4.3321"], "supercell_matrix": [[-2, -3, -1], [0, 2, -1], [3, 0, -1]], "nearest_image_Å": 12.7, "means_over_directions_in_r²SCAN": {"optical_permittivity": 3.1, "static_permittivity": 10.1, "mean_longitudinal_optical_phonon_meV": 108}, "masses_of_one_band_and_valley_in_HSE06": {"electron": {"density_of_states": 0.38, "harmonic_mean": 0.38}, "hole": {"density_of_states": 2.1, "harmonic_mean": 0.9}}}, "notes_on_the_results": {"notes_with_values_in_HSE06_unless_they_name_another_method": ["In r²SCAN the carrier changes its orbital on the defect between the minima. The curves keep to one orbital, so barriers beyond that change are less sure."]}, "run_times": ["HSE06 relaxation and search for lower electronic states in our DFT code, 3 runs (191 atoms): 20 to 55 s each on one H100.", "HSE06 in our DFT code: both charges' relaxations, the points of both curves, and the searches for lower electronic states (191 atoms): 252 s on one H100.", "HSE06 relaxation of the perfect supercell, and band edges in the primitive cell, in our DFT code (190 atoms): 22 s on one H200.", "HSE06 electron–phonon couplings with the band edges in our DFT code (191 atoms): 120 s on one H100.", "DD-r²SCAN in our DFT code: both charges' relaxations, the points of both curves, and the searches for lower electronic states (191 atoms): 323 s on one H100.", "DD-r²SCAN relaxation of the perfect supercell, and band edges in the primitive cell, in our DFT code (190 atoms): 14 s on one H200.", "HISS in our DFT code: both charges' relaxations, the points of both curves, and the searches for lower electronic states (191 atoms): 268 s on one H100.", "HISS relaxation of the perfect supercell, and band edges in the primitive cell, in our DFT code (190 atoms): 28 s on one H200.", "r²SCAN in our DFT code: both charges' relaxations, the points of both curves, and the searches for lower electronic states (191 atoms): 1,148 s on 32 vCPUs (AMD EPYC 9755).", "r²SCAN relaxation of the perfect supercell, and band edges in the primitive cell, in our DFT code (190 atoms): 12 s on 32 vCPUs (AMD EPYC)."]}